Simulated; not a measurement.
{"formula": "NaAg2YCl6", "space_group": "R3", "property": "Bader charges", "method": {"name": "r²SCAN+rVV10, with Bader's analysis of the density", "program": "our DFT code", "known_error": "In our tests on over 100 crystals, our DFT code's and VASP's mean charges of an element differed by 0.01 e in the median, and by about 0.3 e at most, in perchlorates, where our DFT code's match a calculation with all the electrons."}, "notes": ["A Bader charge is not an oxidation state: in a salt it's usually smaller, and in an alloy it also counts how the atoms share the space.", "Our own script averages the atoms' charges, and gives any maximum of the density on a bond between two like atoms of a non-metal or metalloid to those atoms.", "The remaining notes are on the crystal's structure and ground state.", "r²SCAN+rVV10 puts Cu's and Ag's filled d levels too high, so such a compound's gap is typically 1 to 2 eV too narrow, and can close."], "values": {"mean_charges_e": {"Na": 0.88, "Ag": 0.62, "Y": 2.19, "Cl": -0.72}, "mean_basin_volumes_Å3": {"Na": 8.9, "Ag": 20.1, "Y": 13.9, "Cl": 30.5}}, "structure": {"cell": {"a": 6.804, "c": 18.484}, "sites": [["Na", "3a", 0, 0, 0], ["Ag", "3a", 0, 0, 0.1971], ["Ag", "3a", 0, 0, 0.7015], ["Y", "3a", 0, 0, 0.5044], ["Cl", "9b", 0.0035, 0.696, 0.5933], ["Cl", "9b", 0.005, 0.3568, 0.7615]], "relaxed_in": "r²SCAN+rVV10", "starting_structure": "a calculated one from the Alexandria database"}, "ground_state": {"method": "r²SCAN+rVV10", "program": "our DFT code", "energy_above_hull_meV_per_atom": 16, "magnetic_order": "none"}, "run_times": {"this_property": ["Our DFT code, r²SCAN+rVV10 single point with Bader charges (10 atoms, 196 k-points): 38 s on 4 vCPUs (Intel Xeon)."]}}